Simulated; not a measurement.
{"formula": "ScF3", "space_group": "Pm-3m", "property": "Seebeck coefficient against doping and temperature", "of": {"carriers": "holes"}, "method": {"name": "Boltzmann equation at a constant relaxation time, on HSE06's bands with spin–orbit coupling, as our own script fitted them to its levels and r²SCAN's", "program": "The DFT code and BoltzTraP2 26.3.1", "known_error": "In our only tests with gaps over 1 eV in r²SCAN, on three oxides and TiCoSb, whose gaps reach 2.2 eV, it fell short of all 14 measured coefficients, typically by a third."}, "notes": ["BoltzTraP2 interpolated the bands from 84 k-points that symmetry leaves distinct, and misses further points near the edges by about 2 meV.", "Each mass is that of one parabolic band with as many holes and the same conductivity or Seebeck coefficient.", "While one sign of carrier conducts, the coefficient depends on how the relaxation time changes with energy, and not on its length. The second set of values has scattering in proportion to the density of states, which in doped crystals missed measurements by more, nearly always falling short, and sometimes had the wrong sign.", "Doping only moves the Fermi level in the static crystal's bands, which is crude at 10²¹ per cm³. Phonon drag and polarons are left out, and whether the crystal can be so doped or so heated isn't calculated.", "The remaining notes are on the crystal's structure and ground state.", "The gap of a halide in r²SCAN is typically 25 to 35% too narrow, by our tests."], "caution": "Some of these results are doubtful; see the notes after them.", "structure": {"cell": {"a": 4.03}, "sites": [["Sc", "1a", 0, 0, 0], ["F", "3d", 0.5, 0, 0]], "relaxed_in": "r²SCAN", "starting_structure": "a calculated one from the Materials Project"}, "values": {"net_doping_per_cm3": [1e+18, 1e+19, 1e+20, 1e+21], "seebeck_coefficient_microvolt_per_K": {"300 K": [819, 621, 423, 228], "600 K": [878, 680, 482, 283], "900 K": [910, 712, 513, 315]}, "seebeck_coefficient_with_scattering_by_density_of_states_microvolt_per_K": {"300 K": [734, 537, 344, 188], "600 K": [853, 654, 457, 264], "900 K": [891, 692, 494, 297]}, "conductivity_over_relaxation_time_1e18_per_ohm_m_s": {"300 K": [0.0072, 0.072, 0.72, 7.1], "600 K": [0.007, 0.07, 0.7, 6.9], "900 K": [0.0066, 0.066, 0.66, 6.6]}, "fermi_level_below_the_valence_band_top_eV": {"300 K": [-0.17, -0.11, -0.05, 0.01], "600 K": [-0.4, -0.28, -0.17, -0.04], "900 K": [-0.65, -0.47, -0.29, -0.11]}, "conductivity_mass_in_electron_masses": {"300 K": [3.9, 3.9, 3.9, 4.0], "600 K": [4.0, 4.0, 4.0, 4.1], "900 K": [4.2, 4.2, 4.2, 4.3]}, "seebeck_mass_in_electron_masses": {"300 K": [12, 12, 12, 12], "600 K": [9.8, 9.9, 9.8, 9.6], "900 K": [8.4, 8.4, 8.4, 8.2]}, "highest_power_factor_over_relaxation_time_1e10_W_per_m_K2_s": {"300 K": 37, "600 K": 56, "900 K": 65}, "doping_at_that_power_factor_per_cm3": {"300 K": 1e+21, "600 K": 1e+21, "900 K": 1e+21}, "seebeck_coefficient_at_that_power_factor_microvolt_per_K": {"300 K": 228, "600 K": 283, "900 K": 315}, "gap_of_these_bands_eV": 8.77}, "ground_state": {"method": "r²SCAN", "program": "dft", "energy_above_hull_meV_per_atom": 0, "magnetic_order": "none"}, "notes_on_the_results": {"notes": ["The bands are r²SCAN's, corrected by a fit to HSE06's own levels at 58 k-points. Near the edges the fit misses a point that is left out of it by about 2 meV, on average.", "The bands have a gap of 8.77 eV, against a gap of 6.99 eV in r²SCAN with spin–orbit coupling.", "Within 0.3 eV of their top, the valence bands have maxima at R (one valley), at M (one valley, 0.02 eV lower) and at R (one valley, 0.06 eV lower). Valleys with a barrier of under 15 meV between them count as one.", "The highest power factor is sought among the dopings of 10¹⁷ to 10²¹ per cm³ that give the coefficient the carriers' own sign, and leave the Fermi level within 0.5 eV of the gap. At 300, 600 and 900 K it is still rising at one of those limits.", "The remaining notes are on the crystal's structure and ground state.", "The crystal's relaxation began in space group R32 with 4 atoms in the primitive cell, and ended within 0.03 Å of the higher symmetry of space group Pm-3m."]}, "run_times": {"this_property": ["r²SCAN+SOC single point with band energies, 3 runs (4 atoms, 128 k-points): from 5 s (bands at 10 k-points) to 13 s (bands at 89 k-points) on 4 vCPUs (AMD EPYC), summing to 25 s.", "Gaussian-process model of a hybrid's correction to the bands, 3 runs: 1 to 2 s each on 4 vCPUs (AMD EPYC), summing to 5 s.", "HSE06+SOC single point with band energies, 2 runs (4 atoms, 5×5×5 k-mesh, light settings): 18 s (bands at 20 k-points) and 20 s (bands at 28 k-points) on 16 vCPUs (AMD EPYC).", "BoltzTraP2, band interpolation and Boltzmann transport (4 atoms, 9 bands, 84 irreducible k-points): 6 s on 4 vCPUs (AMD EPYC).", "BoltzTraP2, band interpolation and search for valleys (4 atoms, 9 bands, 84 irreducible k-points): 3 s on 4 vCPUs (AMD EPYC).", "Together these used 13 vCPU-minutes."]}}